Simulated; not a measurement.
{"formula": "Ba2PaAs3", "space_group": "C2/m", "property": "refractive index and optical absorption", "method": {"name": "r²SCAN+rVV10 by independent particles, moved to HSE06's gap, without excitons, local fields, phonons or spin–orbit coupling", "program": "dft", "known_error": "In our tests on 54 crystals with direct gaps over 1.2 eV, it missed the refractive index measured below the gap by 3% on average, while Abbe numbers were about a quarter too high, and absorption near the edge was often only half the measured."}, "notes": ["If p, d or f levels of Pa form a band edge, spin–orbit coupling mixes them, which can brighten a weak or forbidden transition, though not one that parity forbids, and can shrink the spread between polarisations. r²SCAN+rVV10 misplaces the f levels of Pa, so the transitions from or to them are unreliable.", "The onsets share the error of HSE06's gap. In our three tests on gaps that end in an empty f level, HSE06 without spin–orbit coupling lay 0 to 1.1 eV above the measured optical gap.", "Coordinates of k are in the reciprocal axes of the conventional cell.", "The remaining notes are on the crystal's structure and ground state.", "Few compounds of Pa have been made, so a missing competing phase is likelier than usual."], "caution": "The crystal's structure or ground state is in some doubt; see the notes after the results.", "structure": {"cell": {"a": 7.685, "b": 13.291, "c": 7.888, "beta": 109.04}, "sites": [["Ba", "2a", 0, 0, 0], ["Ba", "2d", 0, 0.5, 0.5], ["Ba", "4g", 0, 0.3405, 0], ["Pa", "4h", 0, 0.1677, 0.5], ["As", "4i", 0.2002, 0, 0.7074], ["As", "8j", 0.2441, 0.1848, 0.289]], "relaxed_in": "r²SCAN+rVV10", "starting_structure": "a calculated one from the Alexandria database"}, "values": {"refractive_index_at_long_wavelengths": 3.34, "electronic_permittivity": 11.1, "refractive_index_at_589_nm": 3.14, "refractive_index_at_589_nm_by_polarisation": {"perpendicular to the bc plane": 3.12, "along b": 3.26, "along c": 3.05}, "birefringence_at_long_wavelengths": 0.157, "birefringence_at_589_nm": 0.202, "abbe_number": null, "onset_of_direct_absorption_at_1_per_μm_eV": 1.28, "onset_above_band_gap_eV": 0.11, "onset_of_direct_absorption_at_10_per_μm_eV": 1.46, "direct_absorption_at_589_nm_per_μm": 36, "efficiency_of_an_ideal_solar_cell_0.5_μm_thick_by_direct_absorption_percent": 29.2}, "ground_state": {"method": "r²SCAN+rVV10", "program": "dft", "energy_above_hull_meV_per_atom": 0, "magnetic_order": "none"}, "notes_on_the_results": {"notes": ["Every transition is moved up by 0.23 eV, which makes the least direct gap 1.25 eV, as in HSE06. The band gap in HSE06 is 1.17 eV, and without phonons nothing is absorbed between the two.", "The transition across r²SCAN+rVV10's least direct gap, at the zone-boundary point k = (0, 1, 0), is weak: its Kane energy 2|p|²/m is 0.53 eV, as a mean over polarisations. The first transition at that point whose mean Kane energy is 1 eV or more lies 0.09 eV higher.", "Some polarisation reaches 1 per μm at 1.26 eV, and at 1.37 eV all of them do, a spread of 0.11 eV. The first polarisation lies at 38° from a and the last at 22° from c, 87° apart.", "Up to 8 eV, the mean ε₂, smoothed by 0.1 eV, has peaks of 13 at 1.9 eV, 9.1 at 3.1 eV and 7.8 at 6.5 eV.", "Light of 589 nm lies above the direct gap, so the index there is the real part of a complex one, which we haven't tested and which can change fast with the wavelength. The mean index doesn't rise from 656 nm to 486, where it is 3.73 and 2.90, so it has no Abbe number.", "Sunlight (AM1.5G) offers 41.7 mA/cm² above the band gap of 1.17 eV, of which a film 500 nm thick on a mirror, with no reflection at its front, absorbs 36.6 by direct transitions. With only the radiative loss of a perfect absorber with that gap, a film's efficiency would be 29.2%.", "The remaining notes are on the crystal's structure and ground state.", "At its size, the gap in r²SCAN+rVV10 is typically 20 to 40% too narrow, by our tests, and can be under half the real one."]}, "run_times": {"this_property": ["HSE06 single point with band energies (12 atoms, 36 k-points, bands at 6 k-points): 2.7 min on 16 vCPUs (AMD EPYC).", "r²SCAN+rVV10 single point with independent-particle optics (12 atoms, 100 k-points, 189 bands, k·p interpolation between the k-points): 74 s on 16 vCPUs (Intel Xeon).", "r²SCAN+rVV10 single point with independent-particle optics (12 atoms, 100 k-points, 1 k-point for the optics, 64 empty bands): 40 s on 16 vCPUs (Intel Xeon).", "Together these used 74 vCPU-minutes."]}}